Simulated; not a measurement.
{"property": "XPS core-level shifts at a defect", "host": "zircon, ZrSiO₄", "formula": "ZrSiO4", "space_group": "I4_1/amd", "defect": "an interstitial H next to an interstitial H", "symbol": "H_i–H_i(0)", "charge": 0, "series": ["Core-level shifts of the host's atoms around an interstitial guest next to an interstitial H in zircon, ZrSiO₄"], "method": "Every value is calculated by DFT, and not measured, in the plane-wave PAW program VASP 6.6.1. The cell has 180 sites, on a lattice from r²SCAN in our DFT code, with one mean-value k-point, a cutoff of 410 eV and the PAW files H, O, Si_GW and Zr_sv. The start is the lowest state of this charge in an earlier search of many sites, shapes and spins, in r²SCAN and HSE06. Its relaxation is in the meta-GGA r²SCAN, as a closed shell. That state's bonds, charges and core levels are used to choose at most three atoms, within 5.5 Å of the defect. On that structure, r²SCAN, the screened hybrid HSE06 and the GGA PBEsol give each one's binding energy as the difference of two total energies (ΔSCF), without and with a whole core hole. Its electron leaves the cell, the valence electrons relax, and the atoms and the other core electrons are held. The hole has no spin, and there is no spin–orbit coupling. Such an energy holds a constant of the PAW file, so only its shift is given, from a reference in the same supercell. Our own code aligns each cell with the perfect one by its far atoms' core levels, and takes out the potential of a charged defect's images, as Kumagai and Oba's point charges (Phys. Rev. B 89, 195205) in the crystal's calculated static permittivity. Bader charges are from critic2, with the smooth valence density summed in the whole density's basins, so they can differ from all-electron ones. The warm-ups start from neutral atoms' density, which in a charged cell draws a harmless warning from VASP's mixer (BRMIX).", "definitions": "A positive shift is to a higher binding energy. It's that between two peaks of one sample, with one Fermi level, in the limit of few defects. A defect that moves the Fermi level also moves all the peaks together, which isn't counted. A charged defect's own potential is counted, with no screening by free carriers or by a nearby defect of the other sign. The initial-state part is from the Kohn–Sham core level in the ground state, and the screening part is the rest, which is negative where the electrons screen the hole better than at the reference. The final state is the one that an SCF with a closed shell reached, and there are no satellites, widths or intensities. Few atoms lie beside a dilute defect, so a shift doesn't show that its peak could be seen. A small v is a vacancy.", "lab_check": "This method missed its lab check, whose mark was a mean miss of 25%. On 36 shifts of a host's atom with one or two known bonds changed, r²SCAN's mean miss was 0.63 eV, or 56% of the measured shifts' mean size (59% in HSE06 and 52% in PBEsol). Of the 34 that were measured at 0.3 eV or more, it gave 33 the right sign and 1 almost no shift, but it gave the smaller shift of Si–H in silicon the wrong sign. All are lines of O, C, Si, Ge or As, so no metal's line was checked, and none was measured at a lone defect in a bulk crystal. They are of the same bond at a surface, at an interface or in a film, where its strain, screening and charge differ. Our shift was too large in 13 of the 14 where our defect was charged (mostly O–H), and too small in 15 of the 22 where it was neutral. On 6 shifts between two forms of a guest, mostly in heavily doped or implanted samples, r²SCAN's mean miss was 2.55 eV (89%), with every sign right. Most of that miss is from two shifts in SiO₂ between forms of opposite charge, which it made about 2.5 times too large.", "known_error": "In our tests in r²SCAN, a cell about twice as large moved 35 shifts at 16 charged defects by a mean 0.02 eV (1.5% of their mean size) and at most 0.08, and 12 shifts at 6 neutral ones by a mean 0.04 eV (6%) and at most 0.15, at a deep defect in silicon. A cutoff of 600 eV with harder PAW files for the light elements moved 20 shifts by a mean 0.01 eV (0.7%). Like atoms' core levels in the perfect cells differ by up to 0.04 eV, and mostly by under 0.01, so a shift of under 0.1 eV means little. Searching 61 defects again, with three times the random moves, found a lower state at 7 of their 183 stable charges (4%).", "notes": ["H has no core level."], "lines": [{"line": "Zr 3d", "atom": "Zr7", "which": "the Zr whose bonds the defect changes most, or one of several such, which is on or near a site of its own, 2.2 Å from the nearest part of the defect", "neighbours_in_r²SCAN": "8 O at 2.14 to 2.28 Å and 2 H at 2.22 Å", "Bader_charge_in_r²SCAN_e": 2.74, "against": "the line of Zr in the perfect crystal", "shift_eV": {"r²SCAN": 0.15, "HSE06": 0.14, "PBEsol": 0.12}, "agreement_between_methods": "The three methods agree on the sign. They span 0.03 eV, or 22% of their mean size.", "parts_in_r²SCAN_eV": {"initial_state": 0.21, "screening": -0.06}, "alignment_and_images_included_in_r²SCAN_eV": 0.02, "reference_sites_in_r²SCAN": [{"neighbours": "8 O at 2.13 to 2.28 Å", "Bader_charge_e": 2.75}]}, {"line": "O 1s", "atom": "O3", "which": "of the O at and around the defect, the one with the largest initial-state shift, which is on or near a site of its own, 1.9 Å from the nearest part of the defect", "neighbours_in_r²SCAN": "1 Si at 1.62 Å and 2 Zr at 2.23 to 2.29 Å", "Bader_charge_in_r²SCAN_e": -1.49, "against": "the line of O in the perfect crystal", "shift_eV": {"r²SCAN": -0.37, "HSE06": -0.36, "PBEsol": -0.35}, "agreement_between_methods": "The three methods agree on the sign. They span 0.02 eV, or 6% of their mean size.", "parts_in_r²SCAN_eV": {"initial_state": -0.33, "screening": -0.04}, "alignment_and_images_included_in_r²SCAN_eV": 0.02, "reference_sites_in_r²SCAN": [{"neighbours": "1 Si at 1.62 Å and 2 Zr at 2.13 to 2.28 Å", "Bader_charge_e": -1.48}]}, {"line": "O 1s", "atom": "O9", "which": "of the O at and around the defect, the one with the largest positive initial-state shift, which is on or near a site of its own, 2.2 Å from the nearest part of the defect", "neighbours_in_r²SCAN": "1 Si at 1.63 Å and 2 Zr at 2.16 to 2.25 Å", "Bader_charge_in_r²SCAN_e": -1.48, "against": "the line of O in the perfect crystal", "shift_eV": {"r²SCAN": 0.14, "HSE06": 0.14, "PBEsol": 0.12}, "agreement_between_methods": "The three methods agree on the sign. They span 0.02 eV, or 15% of their mean size.", "parts_in_r²SCAN_eV": {"initial_state": 0.18, "screening": -0.04}, "alignment_and_images_included_in_r²SCAN_eV": 0.02, "reference_sites_in_r²SCAN": [{"neighbours": "1 Si at 1.62 Å and 2 Zr at 2.13 to 2.28 Å", "Bader_charge_e": -1.48}]}], "structure_in_r²SCAN": {"shape": "One H lies between the sites, with 1 H at 0.73 Å, 4 O at 1.92 to 2.28 Å and 1 Zr at 2.22 Å. One H lies between the sites, with 1 H at 0.73 Å, 4 O at 1.92 to 2.28 Å and 1 Zr at 2.22 Å. Those two atoms are 0.73 Å apart.", "largest_force_eV_per_Å": 0.03, "triplet_above_the_closed_shell_at_this_structure_and_k_point_eV": 5.1, "nearest_and_most_shifted_atoms": {"columns": "atom, x, y and z (Å from the defect's middle), Bader charge (e), and initial-state shift (eV; O 1s, Si 2p and Zr 3d) from its own site in the perfect crystal, or for one of the defect's own atoms from its reference", "rows": ["H1 0.086 0.086 0.345 +0.00 –", "H2 -0.086 -0.086 -0.344 -0.01 –", "O3 0.602 1.936 0.440 -1.49 -0.33", "O4 -1.936 -0.602 -0.445 -1.49 -0.32", "O5 0.536 -1.834 1.057 -1.48 +0.00", "O6 1.833 -0.536 -1.062 -1.48 +0.00", "Zr7 -1.549 1.546 -0.001 +2.74 +0.21", "O8 -1.519 0.332 1.894 -1.48 +0.18", "O9 -0.333 1.515 -1.898 -1.48 +0.18", "Si10 1.778 -1.778 -0.002 +3.18 +0.04", "Si11 1.791 1.653 1.498 +3.18 -0.09", "Si12 -1.654 -1.790 -1.504 +3.18 -0.09", "O13 1.706 0.371 2.506 -1.49 +0.01", "O14 -0.371 -1.705 -2.511 -1.49 +0.00", "Zr15 -1.607 -1.788 1.485 +2.74 +0.10", "Zr16 1.789 1.607 -1.491 +2.74 +0.11"]}, "primitive_cell_Å": ["3.3114 3.3114 2.9940", "-3.3114 -3.3114 2.9940", "3.3114 -3.3114 -2.9940"], "supercell_matrix": [[-3, -2, -2], [2, 0, -1], [0, -1, 2]], "nearest_image_Å": 13.8}, "run_times": ["r²SCAN relaxation in VASP, with core levels and a triplet's single point (182 atoms): 1,236 s on 16 vCPUs (AMD EPYC).", "r²SCAN relaxation of the perfect cell in VASP, with core levels (180 atoms): 726 s on 16 vCPUs (AMD EPYC).", "r²SCAN single point in VASP, and its Bader charges in critic2, 2 runs (180 to 182 atoms): 317 to 615 s each on 16 vCPUs (AMD EPYC, Intel Xeon).", "r²SCAN single points without a core hole and with each, in VASP, from a semilocal warm-up, 3 runs (180 to 182 atoms): 768 to 1,081 s each on 16 vCPUs (AMD EPYC).", "HSE06 single point without a core hole, in VASP, from a semilocal warm-up, 2 runs (180 to 182 atoms): 1,454 to 1,585 s each on 16 vCPUs (AMD EPYC, Intel Xeon).", "HSE06 single point with a core hole, in VASP, from a semilocal warm-up, 5 runs (180 to 182 atoms): 1,510 to 2,390 s each on 16 vCPUs (AMD EPYC).", "PBEsol single points without a core hole and with each, in VASP, from a semilocal warm-up, 3 runs (180 to 182 atoms): 422 to 750 s each on 16 vCPUs (AMD EPYC).", "PBEsol single point without a core hole, in VASP, from a semilocal warm-up (180 atoms): 254 s on 16 vCPUs (AMD EPYC)."]}